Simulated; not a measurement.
{"formula": "BaHoCuTe3", "space_group": "Cmcm", "property": "band gap", "method": {"name": "HSE06, without phonons or spin–orbit coupling, but for the values that name the coupling", "program": "our DFT code", "known_error": "In our tests on 80 compounds of Cu or Ag, HSE06 missed the measured gap by 0.35 eV on average, and was usually too narrow."}, "notes": ["Real 4f levels can lie within the gap, and absorb light below it.", "Coordinates of k are in the reciprocal axes of the conventional cell.", "The remaining notes are on the crystal's structure and ground state.", "Ho is calculated as trivalent, with its 4f electrons held in the core, so their moment and levels are left out. Its PAW file is pslibrary's, regenerated with an added f projector that was set by agreement with VASP.", "The ground state's values with spin–orbit coupling are our DFT code's without it, plus the changes that VASP finds in r²SCAN, since our DFT code can't add it with our PAW files that hold 4f electrons in the core."], "caution": "The crystal's structure or ground state is in some doubt; see the notes after the results.", "structure": {"cell": {"a": 4.394, "b": 14.782, "c": 11.293}, "sites": [["Ba", "4c", 0, 0.2505, 0.25], ["Ho", "4a", 0, 0, 0], ["Cu", "4c", 0, 0.5332, 0.25], ["Te", "4c", 0, 0.9307, 0.25], ["Te", "8f", 0, 0.3633, 0.56]], "relaxed_in": "r²SCAN+rVV10", "starting_structure": "a calculated one from the Alexandria database"}, "values": {"band_gap_eV": 1.12, "gap_type": "indirect", "valence_top_at": "Γ", "conduction_bottom_at": "zone-boundary point k = (0, 1, 0)", "least_direct_gap_eV": 1.45, "least_direct_gap_at": "zone-boundary point k = (0, 1, 0)", "band_gap_with_spin_orbit_eV": 0.91, "least_direct_gap_with_spin_orbit_eV": 1.27}, "ground_state": {"method": "r²SCAN+rVV10", "program": "our DFT code", "energy_above_hull_meV_per_atom": 0, "band_gap_eV": 0.72, "band_gap_with_spin_orbit_eV": 0.51, "magnetic_order_without_4f_moments": "none"}, "notes_on_the_results": {"notes": ["The gap with spin–orbit coupling is HSE06's, less the 0.21 eV that the coupling takes from the gap in VASP's r²SCAN on this structure. That is only an estimate, and may be too wide, since VASP's band edges weren't searched for. The least direct gap with it is estimated in the same way. The coupling can't be added in our DFT code, since our PAW files with 4f electrons in the core are only scalar-relativistic.", "The remaining notes are on the crystal's structure and ground state.", "The ground state's band edges weren't searched for again with spin–orbit coupling, so its gap with that may be too wide."]}, "run_times": {"this_property": ["Our DFT code, HSE06 single point with band energies (12 atoms, 48 k-points, bands at 1 k-point): 3.9 min on 16 vCPUs (Intel Xeon).", "Our DFT code, HSE06 single point (12 atoms, 48 k-points): 2.2 min on 16 vCPUs (Intel Xeon).", "Together these used 98 vCPU-minutes."]}}